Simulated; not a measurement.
{"formula": "CdAlCrO4", "space_group": "P4_122", "property": "orbital make-up of the electronic states", "method": {"name": "r²SCAN+U (U = 1 eV on Cr), with Löwdin's projections of the states", "program": "our DFT code", "known_error": "In our tests on eleven compounds of Cr to Ni, VASP's U, which acts on other orbitals than our DFT code's, gave the d states 1 to 9 points more of the valence edge, in one made the lowest empty state another band's, and moved the d states' centre up by up to 0.4 eV and the anion's p down by up to 0.6 in the five where those were compared, while another choice of orbitals often changes a share by 10 to 60% of itself."}, "notes": ["Our DFT code projects the states on free atoms' orbitals, made orthogonal by Löwdin's method, and our own script averages over energy, so counts and shares are approximate.", "A shell's centre is the mean energy of the middle 80% of its filled states, over all its element's atoms, and its marks are the means around their 10% and 90% points. Its count includes its share of the bonds, so a formally empty shell has one too.", "What a shell has below the lowest energy that is counted, as in the 2s bands of N, O and F, is left out, so its count can be short.", "In our tests against measurement (in arXiv:1505.05245 and arXiv:2007.11150), r²SCAN put the d states of Zn and Cd 1.6 to 3.2 eV too high.", "Energies are from the valence-band top, and states are counted down to −12 eV, or −17 for Cd 4d. A shell may have gaps between its marks, so its centre is a mean and needn't be a level. Weight in a distant band can pull a mark far out, and the centre too.", "The U lowers the filled states of the shell that it acts on and raises the empty ones, so these figures depend on its size.", "The shares of the highest filled and the lowest empty state are means over any states that are degenerate with them. Those within 0.3 eV can differ, since a flatter band nearby can outweigh that state.", "The remaining notes are on the crystal's structure and ground state.", "In our tests on oxides, the gap in r²SCAN with a U missed measured ones by 0.5 eV on average, and was about as often too wide as too narrow.", "r²SCAN+U can choose the wrong magnetic order, or give one to a crystal that really has none."], "caution": "Some of these results are doubtful; see the notes after them.", "structure": {"cell": {"a": 6.01, "c": 8.48}, "sites": [["Cd", "4c", 0.2556, 0.2556, 0.375], ["Al", "4a", 0, 0.2399, 0], ["Cr", "4b", 0.5, 0.2397, 0], ["O", "8d", 0.0293, 0.2398, 0.7734], ["O", "8d", 0.2403, 0.4508, 0.9851]], "relaxed_in": "r²SCAN+U (U = 1 eV on Cr)", "starting_structure": "a calculated one from the Open Quantum Materials Database"}, "values": {"filled_shells": {"Cd 4d": {"electrons_per_atom": 9.9, "centre_eV": -6.78, "lower_mark_eV": -7.4, "upper_mark_eV": -4.0}, "Al 3p": {"electrons_per_atom": 0.6, "centre_eV": -4.3, "lower_mark_eV": -6.5, "upper_mark_eV": -2.1}, "Cr 3d": {"electrons_per_atom": 4.1, "centre_eV": -1.78, "lower_mark_eV": -5.0, "upper_mark_eV": -0.1}, "O 2p": {"electrons_per_atom": 5.2, "centre_eV": -3.12, "lower_mark_eV": -6.0, "upper_mark_eV": -1.1}}, "shares_within_0.3_eV_of_the_valence_band_top_percent": {"Cr 3d": 60, "O 2p": 33, "Cd 4d": 2, "Al 3p": 1, "the rest": 4}, "shares_within_0.3_eV_of_the_conduction_band_bottom_percent": {"O 2p": 11, "Al 3p": 1, "Cr 3d": 1, "the rest": 87}, "shares_of_the_highest_filled_state_percent": {"Cr 3d": 51, "O 2p": 42, "Cd 4d": 3, "Al 3p": 1, "the rest": 3}, "shares_of_the_lowest_empty_state_percent": {"O 2p": 7, "the rest": 92}}, "ground_state": {"method": "r²SCAN+U", "program": "our DFT code", "energy_above_hull_meV_per_atom": 5, "magnetic_order": "antiferromagnetic"}, "notes_on_the_results": {"notes": ["The rest of the states lies in shells that aren't named, such as most elements' outer s, or in no orbital, as between the atoms. At the conduction-band bottom it is so large that the named shells are a poor description. Most metals' empty p shells aren't projected on, so their neighbours' counts and shares take in part of that weight."]}, "run_times": {"this_property": ["Our DFT code, r²SCAN+U single point with density of states (56 atoms, 3×3×3 k-mesh, 7×7×7 k-mesh for the density of states, spin-polarised): 4.1 min on 16 vCPUs (Intel Xeon)."]}}